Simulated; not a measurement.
{"formula": "C6H5O3PSn", "space_group": "Cc", "property": "orbital make-up of the electronic states", "method": {"name": "r²SCAN+rVV10, with Löwdin's projections of the states", "program": "our DFT code", "known_error": "In our tests on 61 crystals, our DFT code and VASP agreed within 0.05 eV on a centre and 1 point on a share nine times in ten, but another choice of orbitals often changes a share by 10 to 60% of itself, and typically moves a centre by 0.1 eV, or by 0.3 for an early metal's d and 0.7 for a metal's p."}, "notes": ["Our DFT code projects the states on free atoms' orbitals, made orthogonal by Löwdin's method, and our own script averages over energy, so counts and shares are approximate.", "A shell's centre is the mean energy of the middle 80% of its filled states, over all its element's atoms, and its marks are the means around their 10% and 90% points. Its count includes its share of the bonds, so a formally empty shell has one too.", "What a shell has below the lowest energy that is counted, as in the 2s bands of N, O and F, is left out, so its count can be short.", "Energies are from the valence-band top, and states are counted down to −12 eV, or −17 for Sn 5s. A shell may have gaps between its marks, so its centre is a mean and needn't be a level. Weight in a distant band can pull a mark far out, and the centre too.", "The shares of the highest filled and the lowest empty state are means over any states that are degenerate with them. Those within 0.3 eV can differ, since a flatter band nearby can outweigh that state.", "The rest of the states lies in shells that aren't named, such as most elements' outer s, or in no orbital, as between the atoms.", "These states are calculated without spin–orbit coupling, which would split Sn 5p.", "The remaining notes are on the crystal's structure and ground state.", "The gap in r²SCAN+rVV10 is typically 20 to 30% too narrow, by our tests."], "caution": "The crystal's structure or ground state is in some doubt; see the notes after the results.", "values": {"filled_shells": {"Sn 5s": {"electrons_per_atom": 1.7, "centre_eV": -3.0, "lower_mark_eV": -8.3, "upper_mark_eV": -0.1}, "Sn 5p": {"electrons_per_atom": 1.1, "centre_eV": -2.82, "lower_mark_eV": -6.9, "upper_mark_eV": -0.1}, "H 1s": {"electrons_per_atom": 0.7, "centre_eV": -5.45, "lower_mark_eV": -9.6, "upper_mark_eV": -2.7}, "C 2p": {"electrons_per_atom": 2.9, "centre_eV": -4.28, "lower_mark_eV": -9.2, "upper_mark_eV": -0.8}, "P 3p": {"electrons_per_atom": 1.3, "centre_eV": -5.66, "lower_mark_eV": -8.7, "upper_mark_eV": -3.0}, "O 2p": {"electrons_per_atom": 5.0, "centre_eV": -3.41, "lower_mark_eV": -7.1, "upper_mark_eV": -1.3}}, "shares_within_0.3_eV_of_the_valence_band_top_percent": {"Sn 5s": 30, "C 2p": 28, "O 2p": 24, "Sn 5p": 15, "P 3p": 1, "the rest": 2}, "shares_within_0.3_eV_of_the_conduction_band_bottom_percent": {"C 2p": 77, "Sn 5p": 9, "O 2p": 3, "P 3p": 2, "H 1s": 1, "the rest": 9}, "shares_of_the_highest_filled_state_percent": {"Sn 5s": 36, "O 2p": 32, "Sn 5p": 18, "C 2p": 11, "P 3p": 1, "the rest": 3}, "shares_of_the_lowest_empty_state_percent": {"C 2p": 75, "Sn 5p": 11, "O 2p": 2, "P 3p": 2, "H 1s": 1, "the rest": 9}}, "structure": {"cell": {"a": 4.873, "b": 23.131, "c": 6.821, "beta": 107.19}, "sites": [["Sn", "4a", 0, 0.0594, 0], ["H", "4a", -0.1525, 0.2487, 0.6152], ["H", "4a", 0.1969, 0.4138, 0.8509], ["H", "4a", 0.163, 0.3329, 0.6089], ["H", "4a", 0.1314, 0.1757, 0.6238], ["H", "4a", 0.0923, 0.2568, 0.3762], ["C", "4a", -0.1275, 0.2833, 0.7262], ["C", "4a", 0.065, 0.3763, 0.8572], ["C", "4a", 0.0456, 0.3307, 0.721], ["C", "4a", 0.2475, 0.1745, 0.5107], ["C", "4a", 0.2268, 0.2196, 0.3731], ["C", "4a", 0.4119, 0.1257, 0.5011], ["P", "4a", 0.3857, 0.0628, 0.6486], ["O", "4a", 0.1711, 0.0235, 0.497], ["O", "4a", 0.1808, 0.4669, 0.2241], ["O", "4a", 0.2795, 0.084, 0.8256]], "relaxed_in": "r²SCAN+rVV10", "starting_structure": "a measured one from the Crystallography Open Database"}, "ground_state": {"method": "r²SCAN+rVV10", "program": "our DFT code", "energy_above_hull_meV_per_atom": 118, "magnetic_order": "none"}, "notes_on_the_results": {"notes": ["The remaining notes are on the crystal's structure and ground state.", "The crystal's relaxation moved far from the starting structure.", "Its volume ends 7% smaller and its cell's b ends 6% shorter than in the measured structure from which it began. The calculation leaves out thermal and zero-point expansion."]}, "run_times": {"this_property": ["Our DFT code, r²SCAN+rVV10 single point with density of states (32 atoms, 144 k-points, 1,296-point k-mesh for the density of states): 3.1 min on 16 vCPUs (AMD EPYC)."]}}